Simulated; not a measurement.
{"formula": "Rb2GaWF6", "space_group": "Fm-3m", "property": "magnetic ordering temperature, exchange couplings and magnons", "method": {"name": "r²SCAN+U (U = 3 eV on W) fit to collinear orders' energies, with a classical Monte Carlo", "program": "The DFT code and UppASD 6.0.2", "known_error": "On oxides and fluorides with a U it was mostly too low, and came within a quarter of the measured ordering temperature for 7 of 9 in our first test but only 1 of 11 in a second, where it gave 0.1 to 2 times the measured one, and it was far too high for a ferromagnetic iodide."}, "notes": ["These values belong to the calculated collinear order, which may well not be the real one, and another order would have others.", "The couplings are from the energies of collinear orders, with the relaxed crystal held. 10 runs were made, in cells of up to 40 atoms. The k-meshes have 12 to 36 points.", "The Curie–Weiss temperature is much rougher than an ordering temperature, and can have the wrong sign where couplings compete.", "A coupling's neighbours are the number of such pairs that an atom of its first site has, on average.", "With the same couplings, quantum spins S would have mean-field and Curie–Weiss temperatures (S + 1)/S times as large as these classical ones.", "With a U the couplings and magnons may still be too strong. Classical spins order too low, which can hide that in the temperature.", "The values leave out spin–orbit coupling.", "The remaining notes are on the crystal's structure and ground state.", "The gap in r²SCAN+U may be too narrow, but a U on Mo or W can also open a gap in a crystal that is really a metal.", "The magnetic orders were compared without spin–orbit coupling, which is strong on W, and can change which is lowest.", "r²SCAN+U can choose the wrong magnetic order, or give one to a crystal that really has none."], "caution": "Some of these results are doubtful; see the notes after them.", "values": {"neel_temperature_K": 1.1, "mean_field_temperature_K": 1.5, "curie_weiss_temperature_K": -1.0, "model_keeps_the_order": true, "magnon_bandwidth_meV": 0.27, "mean_spins_with_what_they_induce_μB": {"W": 3.0}, "chief_couplings": [{"pair": "W–W", "distance_Å": 6.39, "neighbours": 12, "spins": "half opposed", "J_meV": 0.01}, {"pair": "W–W", "distance_Å": 9.03, "neighbours": 6, "spins": "opposed", "J_meV": -0.06}]}, "structure": {"cell": {"a": 9.032}, "sites": [["Rb", "8c", 0.25, 0.25, 0.25], ["Ga", "4a", 0, 0, 0], ["W", "4b", 0.5, 0.5, 0.5], ["F", "24e", 0.2705, 0, 0]], "relaxed_in": "r²SCAN+U (U = 3 eV on W)", "starting_structure": "a calculated one from the Alexandria database"}, "ground_state": {"method": "r²SCAN+U", "program": "dft", "energy_above_hull_meV_per_atom": 260, "magnetic_order": "antiferromagnetic", "kind_of_order_is_decided_in_this_method": false}, "notes_on_the_results": {"notes": ["They are fitted to E = −Σ J e·e over pairs of unit vectors, so a positive J favours parallel spins. There are 2 couplings, out to 9.0 Å, which take in those of longer bonds. The fit misses the energies by 0.00 meV per spin, where those energies span 0.40 meV per spin.", "All of one atom's couplings add up to: W +0.38 meV. In such a sum each counts as positive where it favours this order. In the model, parallel spins lie 0.32 meV per spin above this order, with the structure held.", "In the model this order is stable against every small turn, so no spiral, canting or other order lies lower.", "The order's stiffness depends on distant couplings, which stand in for all longer ones, so the Monte Carlo's figure is rough.", "The magnons are from linear spin-wave theory without anisotropy, and long waves travel at 0.19 km/s. But the long waves depend too much on distant couplings for that to be given as a value.", "The remaining notes are on the crystal's structure and ground state.", "The lowest calculated mixture of competing phases rests on the fitted energy of W, with which that metal's compounds are usually off by 0.1 eV for each of its atoms, and seldom by over 0.3. Alloys and other metal-rich compounds of W are left out in r²SCAN+U, and one of them might lower the mixture.", "The magnetic order is undecided, since the lowest states are too close to rank with confidence.", "The gap depends on the order: in r²SCAN+U and on the same k-points, another state, with a net moment of 3.0 μB per formula unit, has a gap that is 0.10 eV narrower."]}, "run_times": {"this_property": ["r²SCAN+U single point, 6 runs (spin-polarised): from 18 s (20 atoms, 36 k-points) to 44 s (40 atoms, 16 k-points) on 4 vCPUs (Intel Xeon), summing to 2.8 min.", "r²SCAN+U single point, 4 runs (40 atoms, 12 k-points, spin-polarised): 7 to 17 s each on 16 vCPUs, summing to 47 s.", "UppASD, classical Heisenberg Monte Carlo temperature scan with the model's ground state and spin waves (2 spins and 18 couplings per cell, supercells of some thousands of spins): 25 s on 16 vCPUs (AMD EPYC).", "Together these used 30 vCPU-minutes."]}}